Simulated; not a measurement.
{"formula": "Li2MgPd2ZnGa2", "space_group": "P-4m2", "property": "orbital make-up of the electronic states", "method": {"name": "r²SCAN, with Löwdin's projections of the states", "program": "our DFT code", "known_error": "In our tests on 61 crystals, our DFT code and VASP agreed within 0.05 eV on a centre and 1 point on a share nine times in ten, but another choice of orbitals often changes a share by 10 to 60% of itself, and typically moves a centre by 0.1 eV, or by 0.3 for an early metal's d and 0.7 for a metal's p."}, "notes": ["Our DFT code projects the states on free atoms' orbitals, made orthogonal by Löwdin's method, and our own script averages over energy, so counts and shares are approximate.", "A shell's centre is the mean energy of the middle 80% of its filled states, over all its element's atoms, and its marks are the means around their 10% and 90% points. Its count includes its share of the bonds, so a formally empty shell has one too.", "In our tests against measurement (in arXiv:1505.05245 and arXiv:2007.11150), r²SCAN put the d states of Zn and Cd 1.6 to 3.2 eV too high.", "Energies are from the Fermi level, and states are counted down to −12 eV, or −17 for Zn 3d, Ga 4s and Ga 4p. A shell may have gaps between its marks, so its centre is a mean and needn't be a level. Weight in a distant band can pull a mark far out, and the centre too.", "Densities of states are of both spins, and are converged to about 5%, except beside narrow peaks and in dips. Those at the Fermi level are averaged over about 0.1 eV, so beside a steep edge they take in its tail.", "The rest of the states lies in shells that aren't named, such as most elements' outer s, or in no orbital, as between the atoms. Most metals' empty p shells aren't projected on, so their neighbours' counts and shares take in part of that weight."], "values": {"filled_shells": {"Pd 4d": {"electrons_per_atom": 9.4, "centre_eV": -3.57, "lower_mark_eV": -4.9, "upper_mark_eV": -2.3}, "Zn 3d": {"electrons_per_atom": 10.0, "centre_eV": -7.48, "lower_mark_eV": -7.7, "upper_mark_eV": -7.1}, "Ga 4s": {"electrons_per_atom": 1.4, "centre_eV": -6.71, "lower_mark_eV": -8.5, "upper_mark_eV": -1.9}, "Ga 4p": {"electrons_per_atom": 2.9, "centre_eV": -2.79, "lower_mark_eV": -5.7, "upper_mark_eV": -0.4}}, "states_at_the_fermi_level_per_eV_per_atom": 0.28, "mean_states_per_eV_per_atom_in_ranges_from_the_fermi_level": {"−1.5 to 0 eV": 0.32, "−0.3 to 0 eV": 0.3, "0 to 0.3 eV": 0.28, "0 to 1.5 eV": 0.23}, "shares_at_the_fermi_level_percent": {"Ga 4p": 54, "Pd 4d": 17, "Ga 4s": 5, "the rest": 23}, "states_at_the_fermi_level_per_eV_per_atom_of_its_element": {"Pd 4d": 0.19, "Zn 3d": 0.01, "Ga 4s": 0.062, "Ga 4p": 0.61}}, "structure": {"cell": {"a": 4.322, "c": 6.184}, "sites": [["Li", "2g", 0, 0.5, 0.2658], ["Mg", "1a", 0, 0, 0], ["Pd", "2g", 0, 0.5, 0.7418], ["Zn", "1c", 0.5, 0.5, 0.5], ["Ga", "1b", 0.5, 0.5, 0], ["Ga", "1d", 0, 0, 0.5]], "relaxed_in": "r²SCAN", "starting_structure": "a calculated one from the Open Quantum Materials Database"}, "ground_state": {"method": "r²SCAN", "program": "our DFT code", "energy_above_hull_meV_per_atom": 7, "magnetic_order": "none"}, "notes_on_the_results": {"notes": ["Within 1.5 eV of the Fermi level the density of states, per eV and atom and averaged over about 0.1 eV, is highest (0.37) at −0.90 eV. Within 1.5 eV of the Fermi level it is lowest (0.18) at +1.35 eV."]}, "run_times": {"this_property": ["Our DFT code, r²SCAN single point with density of states (8 atoms, 384 k-points, 2,475-point k-mesh for the density of states): 56 s on 4 vCPUs (Intel Xeon)."]}}